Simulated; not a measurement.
{"film": "amorphous In–Ga–Zn oxide (In:Ga:Zn = 5:1:6)", "defect": "a proton", "series": "Protons in whole cells of amorphous In–Ga–Zn oxides, from film to film", "method": "Plane-wave PAW DFT in our DFT code, at the one k-point (¼, ¼, ¼) and at the film's own fixed lattice. r²SCAN found the structures, with the middle of a smooth cutoff at 330 eV in the searches and then at 540 eV. HSE06, DD-PBE0 and HISS are single points at those structures, at 510 eV. DD-PBE0 has 1/ε∞ = 0.256 of exact exchange, by the film's calculated ε∞, and HISS is a double range-separated hybrid. An even number of electrons was relaxed without spin, and then tested for a lower magnetic state in r²SCAN, but not in the hybrids. \"HSE06, relaxed\" has each structure converged again in HSE06. The search alone was at the k-point (½, ½, ½). A site is named by the metals about its O in the perfect film. The proton was relaxed from three starts on every O, and from more on the lower ones, with no anneal of the film. The hydride was relaxed in holes throughout the cell, and again about the lowest. A minimum or a hop wasn't kept if its atoms that move over 0.5 Å are 20 or more, and form a chain across the cell, and so join their own images. A glass can relax for good when it's disturbed. So at low or limiting minima the defect was undone and the film relaxed, and any gain of over 0.05 eV was added back there, and at each minimum that is nearer to that film than to the first. That test can miss a gain, so a low site may still owe some of its depth to one. It can also find a gain that a form hadn't taken, which puts that form too high. At −1, H was also searched throughout the cell as a hydroxyl beside two electrons that metals trap, mostly by drawing two metals together as the O between them made way. That search was at (¼, ¼, ¼), and passed over any form whose undoing left the glass itself lower. Each such form has its own correction for images. It had no hops, so how fast it arises is unknown. Hops between those minima were then tried in rounds, the likeliest to carry the flow first, by nudged elastic bands or from guessed saddles, and each saddle was converged and relaxed down both sides. It gets the lesser of their gains, and lies no lower than either. A converged elastic band also joins its own ends, at its top, and a low one that failed to was run longer, with twice the images. A band can step over a narrow saddle or a gain, or pass through a minimum or a hop that spans the cell, and so may join its ends too low. The search paired only minima whose O lie within 3.5 Å in the perfect film, and tried at most two hops between two O. But the film can shift two O together, so a last stage also allowed pairs whose O lie further apart, and any hop that was guessed to be low. It tried those that were likely to lower the way across, in up to six rounds. The long-range barrier is the top of the lowest way that was found from a site to its own periodic image, over the cell's lowest site, without the zero-point energy. The diffusivity D is that of one defect in equilibrium on the whole periodic network, as the mean of three axes. The search aims at the lowest way in any direction, so D is often that of one channel, which repeats from cell to cell. Rates are from harmonic transition-state theory with quantum modes and no thermal expansion, times Skodje and Truhlar's tunnelling factor for a parabolic barrier. A prefactor is one saddle's rate divided by exp(−barrier/kT), so it includes the zero-point energy, which the barrier leaves out. Every method's rate has r²SCAN's prefactor, in which any other mode within 15 cm⁻¹ of zero counts as 15. The modes are the whole cell's, at the search's settings. A site's share of the time includes its vibrations' free energy, and a rate from the lowest site counts only for that site's share. Only the sites and saddles that matter most were converged at 540 eV, and have their own hybrids and modes. The rest keep the search's energies, moved as those moved on average, though a hybrid can reorder them by a few tenths of an eV. A linear fit of ours, of the hybrids' energies to interatomic distances, then picked any further minima of charge +1 that a hybrid might put under the lowest, and up to three of those were converged too. One was passed over if it lay in another relaxed film, or if its own or a neighbour's undoing showed a gain in r²SCAN, or by that fit one of over half its depth in a hybrid. No value is the fit's. It also picked saddles to converge, where their assumed heights made a hybrid's way across seem too low or too high. A step's free energy is never taken as lower than that of either end. Where unconverged minima more than halved D in that way, the weightiest were converged too. A missed hop would make D too low, and a missed deeper site too high. A real film also has rarer and deeper sites than one cell, and other defects that trap, so fewer defects should move more slowly there. A formation energy has the Fermi level at the same method's conduction edge, with the atoms at rest, counts O from ½O₂ and H from ½H₂, and has Kumagai and Oba's correction for a charge's images, as the mean over the cell's converged structures at that charge. The level is the Fermi level at which the lowest forms that were found at the two charges tie, wherever they lie in the cell. It's counted from that edge, so one in the gap is negative. D at the edge is for the Fermi level at the conduction edge, if the proton freely becomes the cell's lowest hydride or, where that was searched, its lowest hydroxyl beside two trapped electrons, which are assumed not to move. It counts H's own three modes in each. A hydride can in fact hop, which may raise it by several decades where the (+1/−1) level is in the gap, while a lower form at −1 would lower it. In, Ga and Zn count as bonded to O within 2.65, 2.35 and 2.5 Å, and to H within 2.45, 2.2 and 2.25. A bond to O is broken or made if it passes that by 0.15 Å on both sides.", "film's_making": "The film is modelled by 7 cubic, periodic and stoichiometric cells of 162 atoms, with no surface and no hydrogen of their own. A learned potential cooled each from a melt, at 10 K/ps from 1,900 to 700 K, at no pressure. 1 more of this film's cells was dropped for beginning to crystallise. r²SCAN relaxed the cells to zero pressure, though a cube keeps a shear stress of about 1 GPa, and aged them: it put a vacancy (neutral, and +2) or a proton at each O, or a hydride beside each metal atom, relaxed, undid that and relaxed again, and kept any form that was over 0.04 eV lower with no O–O or metal–metal bond. A wider search can still find lower ones. A sputtered or ALD film isn't made so, and its structure may differ.", "known_errors": "In six cells of different compositions, r²SCAN's search went on with more starts at every O and about 70% more hops, but within its limits on which minima it pairs. That moved the barrier by at most 0.04 eV (3%), and D at 300 °C by at most 0.4 of a decade. An anneal by a learned potential, of 32 ps at up to 900 K, then led to a deeper site in two, by 0.12 and 0.18 eV (9 and 15% of the barrier, and about a decade in D), or in all six, by up to 0.5, if changes that span the cell count. In 14 cells the lowest site and the two weightiest saddles were converged again in a cell eight times as large, in r²SCAN at the lower cutoff and with no new search. The heights of 27 saddles moved by 0.12 eV (root mean square; 9% of the mean barrier), and by up to 0.3, while 1 didn't converge. None of those cells was of lowered density. Some of a site's depth in a hybrid may be a gain of the film's that r²SCAN lacks. The remaining tests were of single hops in such films. At the full cutoff and with opposite finite differences, 12 hops' r²SCAN prefactors moved by 0.08 of a decade (root mean square; 20%), but the harmonic approximation itself wasn't tested. At the same structures, 31 r²SCAN barriers differed in VASP by 0.05 eV (root mean square; 6%). Against the RPA at the same structures, 36 barriers of defects with H were on average 12% lower in r²SCAN, and 7 to 8% in HSE06 and DD-PBE0, while HISS's scattered by 12%. For 24 of bare vacancies, the root mean square difference was 5% in HSE06 and DD-PBE0, 10% in r²SCAN and 14% in HISS.", "lab_check": "For H⁺ in crystalline In₂O₃, HSE06's diffusivity at 450 °C was 6 times the measured one, within our bar of 30 times, but its activation energy was 44% (0.21 eV) too high, which misses our bar of 25%. In amorphous InGaZnO₄, HSE06's diffusivity (a geometric mean of eight cells) was off from four measured ones by a factor of 12 (from the logarithms' root mean square), within the bar of 30, being about 12 times too low at 100 °C and 19 times too high at 400. Its activation energy was 54% (0.44 eV) over the slope through those four, which misses the bar of 25%, and the other methods' were 46 to 68% over. The search was widened after the first comparison, in which HSE06 had a factor of 14 and 61%. The four are from one study, by way of a later paper's figure, of films rich in H whose ratio we took to be 1:1:1, and don't lie on one line: deuterium's slope up to 200 °C is 0.89 eV, and H's from 300 °C is 1.29. In crystalline ZnO, where we set no bar as measured slopes disagree, HSE06's diffusivity at 300 °C was about 85 times two measured ones, which traps may lower. Models of films' anneals and transistors' drift that were built on like calculations have missed their tests against measurements.", "cell": {"name": "cell 1", "atoms": "In30 Ga6 Zn36 O90", "side_Å": 12.66, "film's_density_g/cm³": 6.14, "defects_per_cm³": "5e+20"}, "search": "408 relaxations and 373 tried hops (13 of them in the last stage) gave 314 minima and 261 saddles that were kept. Of those, 7 sites and 19 tops were converged at 540 eV and kept, which in r²SCAN at 300 °C have 95% of the defect's time and 76% of the resistance. The main ones are given.", "lowest_sites": [{"site": "O 135 (Zn4)", "hydrogen": [{"nearest_O_Å": 0.998, "next_O_Å": 1.75, "between_those_O_Å": 2.72, "nearest_O's_metals": "Zn at 1.99 Å (4 O), Zn at 2.08 Å (4 O), Zn at 2.14 Å (5 O)", "Bader_charge_e": 0.62}], "film's_change": {"furthest_move": "O by 0.46 Å", "bonds_broken": "1 Zn–O"}, "over_the_lowest_eV": {"r²SCAN": 0.0, "HSE06": 0.0, "DD-PBE0": 0.0, "HISS": 0.03, "HSE06, relaxed": 0.0}, "share_of_the_defect's_time_in_r²SCAN": {"100 °C": "61%", "400 °C": "38%"}}, {"site": "O 135 (Zn4)", "hydrogen": [{"nearest_O_Å": 1.005, "next_O_Å": 1.68, "between_those_O_Å": 2.67, "nearest_O's_metals": "Zn at 1.97 Å (4 O), Zn at 2.07 Å (4 O), Zn at 2.14 Å (5 O)", "Bader_charge_e": 0.62}], "film's_change": {"furthest_move": "Zn by 0.50 Å", "bonds_broken": "2 Zn–O", "bonds_made": "1 Zn–O"}, "over_the_lowest_eV": {"r²SCAN": 0.03, "HSE06": 0.02, "DD-PBE0": 0.02, "HISS": 0.02, "HSE06, relaxed": 0.02}, "share_of_the_defect's_time_in_r²SCAN": {"100 °C": "24%", "400 °C": "24%"}}, {"site": "O 135 (Zn4)", "hydrogen": [{"nearest_O_Å": 1.004, "next_O_Å": 1.68, "between_those_O_Å": 2.67, "nearest_O's_metals": "Zn at 1.97 Å (4 O), Zn at 2.07 Å (4 O), Zn at 2.14 Å (5 O)", "Bader_charge_e": 0.62}], "film's_change": {"furthest_move": "O by 0.48 Å", "bonds_broken": "1 In–O and 2 Zn–O", "bonds_made": "2 Zn–O"}, "over_the_lowest_eV": {"r²SCAN": 0.04, "HSE06": 0.01, "DD-PBE0": 0.01, "HISS": 0.0, "HSE06, relaxed": 0.02}, "share_of_the_defect's_time_in_r²SCAN": {"100 °C": "12%", "400 °C": "14%"}}], "lowest_way_across_in_r²SCAN": {"steps": 14, "sites": "O 159 (In2Ga), O 93 (InZn2), O 138 (InGaZn), O 106 (In2Zn), O 86 (GaZn2), O 154 (GaZn2), O 135 (Zn4), O 124 (InGaZn), O 159 (In2Ga)"}, "limiting_steps": [{"step": "the proton turns on its O", "top": "a saddle", "sites": ["GaZn2"], "H_moves_Å": 2.42, "film's_change": {"furthest_move": "O by 0.43 Å"}, "hydrogen": [{"nearest_O_Å": 0.971, "next_O_Å": 1.99, "between_those_O_Å": 2.88, "nearest_O's_metals": "Ga at 1.87 Å (4 O), Zn at 1.95 Å (4 O)", "Bader_charge_e": 0.57}], "atoms_within_3.5_Å_of_the_moving_H_xyz": "H 0.00 0.00 0.00; O 0.53 -0.81 0.09; O -0.72 1.72 0.69; Zn -1.93 0.23 0.71; Ga 2.15 -0.16 -0.58; O -1.45 0.19 -1.75; Zn -0.24 -2.50 -0.50; Zn 1.13 2.56 0.77; O 1.72 0.35 -2.32; O 2.59 1.32 0.41; In -1.38 2.29 -1.28; O -1.63 -0.74 2.44; O -3.24 -1.01 0.02; In -0.20 0.13 -3.41", "imaginary_wavenumber_cm⁻¹": 378, "over_the_lowest_site_eV": {"r²SCAN": 1.12, "HSE06": 1.15, "DD-PBE0": 1.15, "HISS": 1.18, "HSE06, relaxed": 1.13}, "prefactor_from_r²SCAN's_lowest_site_THz": {"100 °C": 90.0, "200 °C": 92.0, "300 °C": 96.0, "400 °C": 99.0}, "share_of_the_network's_resistance_in_r²SCAN": {"100 °C": "55%", "400 °C": "30%"}, "sets_the_barrier_in": ["HSE06", "DD-PBE0", "HSE06, relaxed"]}, {"step": "the proton moves to another O", "top": "a saddle", "sites": ["In3Zn", "InZn3"], "H_moves_Å": 0.6, "film's_change": {"furthest_move": "O by 0.30 Å"}, "hydrogen": [{"nearest_O_Å": 1.167, "next_O_Å": 1.26, "between_those_O_Å": 2.42, "nearest_O's_metals": "Zn at 1.96 Å (4 O), Zn at 2.06 Å (4 O), In at 2.19 Å (5 O)", "Bader_charge_e": 0.6}], "atoms_within_3.5_Å_of_the_moving_H_xyz": "H 0.00 0.00 0.00; O 1.15 -0.01 0.23; O -1.19 0.09 -0.41; Zn -1.32 1.43 1.10; In 1.14 0.44 -1.92; Zn 1.22 -1.97 0.30; Zn 1.52 0.97 2.00; O 0.03 2.69 0.32; O -0.63 -2.66 -0.30; O -0.31 0.55 2.74; O 0.88 -1.58 -2.34; In -2.58 -1.54 -0.05; Zn -0.61 -1.43 2.75; O -0.22 1.82 -2.61; In -2.08 0.86 -2.28; O 1.01 -2.36 2.21; O 2.74 1.73 -1.29; O -3.17 0.92 1.17", "imaginary_wavenumber_cm⁻¹": 615, "over_the_lowest_site_eV": {"r²SCAN": 1.08, "HSE06": 0.99, "DD-PBE0": 0.99, "HISS": 0.95, "HSE06, relaxed": 0.99}, "prefactor_from_r²SCAN's_lowest_site_THz": {"100 °C": 130.0, "200 °C": 76.0, "300 °C": 54.0, "400 °C": 42.0}, "share_of_the_network's_resistance_in_r²SCAN": {"100 °C": "9%", "400 °C": "3%"}}, {"step": "the film rearranges about the defect", "top": "a saddle", "sites": ["InZn3"], "H_moves_Å": 1.31, "film's_change": {"furthest_move": "Zn by 1.42 Å", "move_over_0.5_Å": "2 Zn", "bonds_broken": "2 Zn–O", "bonds_made": "3 Zn–O"}, "hydrogen": [{"nearest_O_Å": 0.999, "next_O_Å": 1.65, "between_those_O_Å": 2.59, "nearest_O's_metals": "Zn at 1.99 Å (4 O), Zn at 2.15 Å (4 O), In at 2.29 Å (6 O), Zn at 2.40 Å (5 O)", "Bader_charge_e": 0.59}], "atoms_within_3.5_Å_of_the_moving_H_xyz": "H 0.00 0.00 0.00; O 0.99 -0.10 0.09; O -1.45 0.02 -0.78; Zn -1.59 1.30 0.78; In 0.68 0.38 -2.13; Zn 0.92 -2.09 0.06; Zn 1.31 0.91 1.97; O -0.59 0.46 2.48; O -0.30 2.60 0.06; O -0.92 -2.74 -0.55; Zn -0.90 -1.52 2.50; O 0.60 -1.65 -2.56; O 0.72 -2.44 1.97; O 2.35 1.62 -1.54; In -2.86 -1.58 -0.33; Zn 3.21 0.80 0.14; O -0.60 1.80 -2.89", "imaginary_wavenumber_cm⁻¹": 51, "over_the_lowest_site_eV": {"r²SCAN": 1.06, "HSE06": 1.03, "DD-PBE0": 1.03, "HISS": 1.03, "HSE06, relaxed": 1.05}, "prefactor_from_r²SCAN's_lowest_site_THz": {"100 °C": 28.0, "200 °C": 27.0, "300 °C": 27.0, "400 °C": 27.0}, "share_of_the_network's_resistance_in_r²SCAN": {"100 °C": "9%", "400 °C": "3%"}}, {"step": "the proton moves to another O", "top": "a saddle", "sites": ["InGaZn", "In2Ga"], "H_moves_Å": 0.91, "film's_change": {"furthest_move": "O by 0.57 Å", "move_over_0.5_Å": "2 O", "bonds_broken": "1 In–O and 1 Zn–O", "bonds_made": "1 In–O"}, "hydrogen": [{"nearest_O_Å": 1.182, "next_O_Å": 1.25, "between_those_O_Å": 2.43, "nearest_O's_metals": "Ga at 1.84 Å (4 O), In at 2.18 Å (6 O)", "Bader_charge_e": 0.62}], "atoms_within_3.5_Å_of_the_moving_H_xyz": "H 0.00 0.00 0.00; O -0.12 -1.13 -0.32; O 0.08 1.20 0.36; Ga -0.89 -1.07 -1.99; Ga -1.67 1.59 0.83; In 2.18 0.02 1.14; O 2.52 0.86 -0.83; Zn 1.25 2.52 -0.53; O 0.87 -0.23 2.82; In 0.91 -3.02 0.05; O -1.47 0.40 -2.87; O -3.11 1.01 -0.26; O -1.97 1.04 2.52; O 2.36 -2.07 1.49", "imaginary_wavenumber_cm⁻¹": 652, "over_the_lowest_site_eV": {"r²SCAN": 1.12, "HSE06": 1.09, "DD-PBE0": 1.09, "HISS": 1.08, "HSE06, relaxed": 1.09}, "prefactor_from_r²SCAN's_lowest_site_THz": {"100 °C": 2300.0, "200 °C": 1300.0, "300 °C": 860.0, "400 °C": 660.0}, "share_of_the_network's_resistance_in_r²SCAN": {"100 °C": "4%", "400 °C": "6%"}, "sets_the_barrier_in": ["r²SCAN"]}, {"step": "the proton moves to another O", "top": "a saddle", "sites": ["In4", "In4"], "H_moves_Å": 1.28, "film's_change": {"furthest_move": "O by 0.45 Å"}, "hydrogen": [{"nearest_O_Å": 1.17, "next_O_Å": 1.32, "between_those_O_Å": 2.43, "nearest_O's_metals": "In at 2.11 Å (6 O), In at 2.15 Å (5 O), In at 2.26 Å (5 O)", "Bader_charge_e": 0.6}], "atoms_within_3.5_Å_of_the_moving_H_xyz": "H 0.00 0.00 0.00; O -0.29 1.12 0.19; O 0.82 -0.98 -0.34; In 1.75 1.24 -0.32; O -1.86 -0.74 -1.69; In 1.16 -1.96 1.53; O -0.33 -0.87 2.60; In -0.49 -2.45 -1.45; O 0.92 1.32 -2.48; In -0.76 1.89 2.15; In -2.38 1.73 -0.42; O -1.02 -2.74 0.62; Zn -0.71 0.26 -2.92; In -2.28 -1.34 1.46; O 2.54 0.71 1.52; O -2.56 0.75 1.47", "imaginary_wavenumber_cm⁻¹": 938, "over_the_lowest_site_eV": {"r²SCAN": 1.11, "HSE06": 1.16, "DD-PBE0": 1.17, "HISS": 1.25, "HSE06, relaxed": 1.15}, "prefactor_from_r²SCAN's_lowest_site_THz": {"100 °C": 1300.0, "200 °C": 550.0, "300 °C": 330.0, "400 °C": 240.0}, "share_of_the_network's_resistance_in_r²SCAN": {"100 °C": "0%", "400 °C": "1%"}, "sets_the_barrier_in": ["HISS"]}], "long-range_barrier_eV": {"r²SCAN": 1.12, "HSE06": 1.15, "DD-PBE0": 1.15, "HISS": 1.25, "HSE06, relaxed": 1.13}, "its_range_across_methods": {"eV": 0.12, "percent_of_their_mean": 11}, "that_barrier_plus_the_lowest_site's_formation_energy_eV": {"r²SCAN": -0.3, "HSE06": -0.11, "DD-PBE0": 0.21, "HISS": 0.34, "HSE06, relaxed": -0.08}, "level_(+1/−1)_between_the_lowest_forms,_with_H⁻_alone_at_−1,_from_the_conduction_edge_eV": {"r²SCAN": 1.26, "HSE06": 1.15, "DD-PBE0": 0.83, "HISS": 0.8, "HSE06, relaxed": 1.13}, "that_level_with_the_lower_of_H⁻_and_a_hydroxyl_beside_two_trapped_electrons_eV": {"r²SCAN": 1.0, "HSE06": 0.88, "DD-PBE0": 0.58, "HISS": 0.67, "HSE06, relaxed": 0.81}, "methods_agree_on_that_one's_sign": true, "note_on_it": "In r²SCAN, HSE06, HISS and relaxed HSE06 it rests on a shallow trap, whose electrons the band may take in a larger cell.", "diffusivity": {"100 °C": {"log10_of_D_in_cm²/s": {"r²SCAN": -15.5, "HSE06": -15.8, "DD-PBE0": -15.8, "HISS": -15.8, "HSE06, relaxed": -15.7}, "range_in_decades": 0.3, "log10_of_D_at_the_edge": "the same", "proton's_over_deuteron's_in_r²SCAN": 1.6}, "200 °C": {"log10_of_D_in_cm²/s": {"r²SCAN": -12.5, "HSE06": -12.6, "DD-PBE0": -12.7, "HISS": -12.7, "HSE06, relaxed": -12.5}, "range_in_decades": 0.3, "log10_of_D_at_the_edge": "the same", "proton's_over_deuteron's_in_r²SCAN": 1.6}, "300 °C": {"log10_of_D_in_cm²/s": {"r²SCAN": -10.5, "HSE06": -10.6, "DD-PBE0": -10.6, "HISS": -10.7, "HSE06, relaxed": -10.5}, "range_in_decades": 0.2, "log10_of_D_at_the_edge": "the same", "proton's_over_deuteron's_in_r²SCAN": 1.6}, "400 °C": {"log10_of_D_in_cm²/s": {"r²SCAN": -9.1, "HSE06": -9.2, "DD-PBE0": -9.2, "HISS": -9.3, "HSE06, relaxed": -9.1}, "range_in_decades": 0.2, "log10_of_D_at_the_edge": "the same", "proton's_over_deuteron's_in_r²SCAN": 1.6}}, "Arrhenius_fit_of_D": {"activation_energy_eV": {"r²SCAN": 1.07, "HSE06": 1.1, "DD-PBE0": 1.1, "HISS": 1.09, "HSE06, relaxed": 1.09}, "log10_of_D0_in_cm²/s": {"r²SCAN": -1.1, "HSE06": -0.9, "DD-PBE0": -0.9, "HISS": -1.1, "HSE06, relaxed": -0.9}}, "notes": ["The defect was undone at 53 minima of charge +1, and the film gained under 0.05 eV at each."], "run_times": ["rough r²SCAN relaxations of a search, in our DFT code, 8 runs (162 atoms): 25 to 116 s each on 8 vCPUs (AMD EPYC, Intel Xeon).", "rough r²SCAN searches for saddles, from guesses or nudged elastic bands, with their descents, in our DFT code, 119 runs (163 atoms): 30 to 138 s each on one H200.", "rough r²SCAN relaxations of a search, in our DFT code, 50 runs (162 atoms): 7 to 18 s each on one H200.", "rough r²SCAN relaxations of a search, in our DFT code (162 atoms): 10 s on one H100.", "rough r²SCAN searches for saddles, from guesses or nudged elastic bands, with their descents, in our DFT code (163 atoms): 59 s on one H100.", "rough r²SCAN searches for saddles, from guesses or nudged elastic bands, with their descents, in our DFT code, 13 runs (163 atoms): 89 to 1,170 s each on 8 vCPUs (Intel Xeon).", "r²SCAN relaxation and single point, in our DFT code, 7 runs (163 atoms): 13 to 20 s each on one H200.", "single points in HSE06, DD-PBE0, HISS, with the search for lower states, in our DFT code, 19 runs (163 atoms): 35 to 64 s each on one H200.", "HSE06 relaxation and single point, in our DFT code, 7 runs (163 atoms): 19 to 28 s each on one H200.", "the whole cell's rough r²SCAN force constants, by finite differences, in our DFT code, 19 runs (163 atoms): 124 to 169 s each on one H200.", "r²SCAN saddle search and single point, in our DFT code, 12 runs (163 atoms): 13 to 20 s each on one H200.", "HSE06 saddle search and single point, in our DFT code, 12 runs (163 atoms): 25 to 41 s each on one H200.", "the molecule H₂ in each method, in our DFT code (2 atoms): 73 s on one H200.", "r²SCAN saddle search and single point, in our DFT code, 7 runs (163 atoms): 198 to 453 s each on 8 vCPUs (AMD EPYC, Intel Xeon).", "single points in HSE06, DD-PBE0, HISS, with the search for lower states, in our DFT code, 7 runs (163 atoms): 40 to 51 s each on one H100.", "HSE06 saddle search and single point, in our DFT code, 7 runs (163 atoms): 31 to 57 s each on one H100.", "the whole cell's rough r²SCAN force constants, by finite differences, in our DFT code, 7 runs (163 atoms): 137 to 168 s each on one H100."]}